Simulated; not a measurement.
{"formula": "Ba6AsS4", "space_group": "Cmcm", "property": "magnetic ground state among collinear orders", "method": {"name": "r²SCAN+rVV10", "program": "dft", "known_error": "On metals with no moment on V to Ni or in an f shell in our tests, it told rightly whether a magnet has a net moment or is an antiferromagnet in 4 of 7, gave moments to 7 of 18 that have no magnetic order, and made weak magnets' moments several times too large. Its competing phases and elements may have used any of our builds. Put on one zero, their energies agreed within 0.13 meV per atom in nine of ten, but about one magnetic run in fifty ended in another state."}, "notes": ["The moments are spins alone, and a site's is that within a sphere whose radius is about 0.4 of its atom's shortest bond.", "A label such as Ba2 counts that element's sites, in the structure's order.", "The polarisation is averaged over about 0.1 eV.", "r²SCAN+rVV10 can give a metal moments that are too large, or that the real one lacks, and can choose the wrong order."], "caution": "Some of these results are doubtful; see the notes after them.", "values": {"magnetic_order": "ferromagnetic", "kind_of_order_is_decided_in_this_method": false, "net_moment_μB_per_formula_unit": 0.94, "magnetisation_T": 0.028, "site_moments_μB": {"Ba2": 0.07, "Ba4": 0.04}, "spin_polarisation_at_fermi_level_percent": 37, "list_of_orders": [{"order": "parallel spins", "energy_meV_per_magnetic_atom": 0}, {"order": "no moments", "energy_meV_per_magnetic_atom": 55}]}, "structure": {"cell": {"a": 4.554, "b": 14.806, "c": 22.777}, "sites": [["Ba", "4a", 0, 0, 0], ["Ba", "4c", 0, 0.1796, 0.25], ["Ba", "8f", 0, 0.2743, 0.585], ["Ba", "8f", 0, 0.4519, 0.1664], ["As", "4c", 0, 0.8421, 0.25], ["S", "8f", 0, 0.0918, 0.1243], ["S", "8f", 0, 0.3618, 0.0419]], "relaxed_in": "r²SCAN+rVV10", "starting_structure": "a calculated one from the Alexandria database"}, "ground_state": {"method": "r²SCAN+rVV10", "program": "dft", "energy_above_hull_meV_per_atom": 37}, "notes_on_the_results": {"notes": ["By their coarse meshes of k-points, the list's energies can be several meV off.", "The magnetic order is undecided, since a rougher run with opposed spins, which are slight within the atomic spheres, ended near or below parallel spins and wasn't followed up. The values are for the lowest of the other states.", "No state is clearly lower than this one, of those found from eight collinear starts. The list's distances and energies, per magnetic atom, are from rougher runs with fewer k-points, on the structure relaxed from parallel spins. With the two compared states relaxed and with the full k-points, the best other state lies 38 meV per magnetic atom higher. Most of the moment lies outside the spheres of the atoms that count as magnetic, so these energies aren't couplings between those atoms' spins. One rougher run, whose opposed spins are slight within the atomic spheres, ended 0.2 meV per magnetic atom above parallel spins, and isn't counted among the other states. So parallel spins may lead by less or not at all. The atoms that count as magnetic here are half of the Ba.", "It isn't a half-metal: the minority spin has a gap of 1.06 eV, but the Fermi level lies 0.14 eV above it.", "The ground state's bands, in r²SCAN+rVV10, touch or overlap only slightly, and that functional can close a real gap."]}}